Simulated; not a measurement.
{"formula": "Ra2LuAmO6", "space_group": "Fm-3m", "property": "magnetic ground state among collinear orders", "method": {"name": "r²SCAN", "program": "dft", "known_error": "On compounds of Ce, Yb and the actinides in our tests, it told rightly whether a magnet has a net moment or is an antiferromagnet in 29 of 41, and gave moments to 30 of 43 that have no magnetic order."}, "notes": ["The moments are spins alone, and a site's is that within a sphere whose radius is about 0.4 of its atom's shortest bond.", "The values with spin–orbit coupling rest on a further run, with no atom moved and the spins started along c. All the others leave it out.", "Nearly all the compounds of Am and Ra from which the hull is built are copies of like elements' compounds, so a missing competing phase is likelier than usual.", "A partly filled 5f shell has several states in r²SCAN, and a calculation can end in one that is up to 0.1 eV per atom above the lowest, with another gap and another ranking of the magnetic orders. In our tests against measurement, r²SCAN bound trivalent americium too weakly, by about 0.8 eV for each Am atom, and tetravalent by 0.4. So it can make americium divalent where it really isn't.", "The moments on americium are the spins alone, without the orbital moment, which opposes the spin and is usually as large or larger. The real moments on americium, and their order, may be quite different, or they may vanish.", "r²SCAN puts the filled 5f levels of americium too high and the empty ones too low, so the real gap may be much wider than r²SCAN's, as it was by 1.5 to 2 eV in our tests of three dioxides.", "With spin–orbit coupling a gap in r²SCAN is usually too narrow, so it needn't be nearer the real one than the gap without."], "caution": "Some of these results are doubtful; see the notes after them.", "values": {"magnetic_order": "antiferromagnetic", "kind_of_order_is_decided_in_this_method": true, "net_moment_μB_per_formula_unit": 0.0, "site_moments_μB": {"Am": [3.99, -3.99], "O": [0.08, -0.08]}, "with_spin_orbit": {"sizes_of_spin_moments_μB": {"Am": 3.78}}, "without_it_on_the_same_k_points": {"sizes_of_spin_moments_μB": {"Am": 3.99}}, "list_of_orders": [{"order": "the ground state's order (spins opposed in half of the Am–Am pairs at 6.14 Å)", "energy_meV_per_magnetic_atom": -11.9}, {"order": "parallel spins", "energy_meV_per_magnetic_atom": 0}, {"order": "spins opposed in 2/3 of the Am–Am pairs at 6.14 Å", "energy_meV_per_magnetic_atom": 0.8}]}, "structure": {"cell": {"a": 8.679}, "sites": [["Ra", "8c", 0.25, 0.25, 0.25], ["Lu", "4a", 0, 0, 0], ["Am", "4b", 0.5, 0.5, 0.5], ["O", "24e", 0.2539, 0, 0]], "relaxed_in": "r²SCAN", "starting_structure": "a guess, made by putting other elements into another crystal's structure, with its cell estimated from like compounds, by learned potentials and a fit to DFT's volumes"}, "ground_state": {"method": "r²SCAN", "program": "dft", "energy_above_hull_meV_per_atom": 0}, "notes_on_the_results": {"notes": ["By their coarse meshes of k-points, the list's energies can be several meV off.", "Spins are opposed in half of the Am–Am pairs at 6.14 Å and in all at 8.68 Å. The spins form alternating (111) layers, 5.0 Å apart. With its spins parallel, the net moment is 4.00 μB per formula unit, which counts the spin outside the spheres too.", "This is the lowest state found from three collinear starts. The list's distances and energies, per Am, are from rougher runs with fewer k-points, on the structure relaxed from parallel spins. With the full k-points, and relaxed only where that promised a gain, this state lies 12.0 meV per Am below parallel spins. Relaxing this order promised next to no gain, so its structure is the one to which the parallel start relaxed."]}}